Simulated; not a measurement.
{"case": "Sn in place of Si at the interface of TiN(001) on Si(001)", "method": "The results below are calculated by density functional theory, and not measured. Each follows the name of its functional. The learned potential PET-MAD relaxed 181 starting structures. From its lowest and undistorted sites, r²SCAN in our DFT code (PAW, 500 eV, Gaussian smearing of 0.1 eV) relaxed 15 to 0.02 eV/Å on a shifted 3×3 k-mesh, and gave the listed sites' values on 5×5. The slab has a dipole correction. Its two ends are held, at the distance that PET-MAD's relaxation or else the clean cell gave, unless r²SCAN's stress across it was over 0.3 GPa and so reset that. HSE06, also in our DFT code, ran on the whole cell at r²SCAN's structures. Its value is its difference from r²SCAN on 2×2, added to r²SCAN's. Taking that on 2×2 with another shift instead moves the energies and shifts that are given by up to 0.01 eV. For 4 of HSE06's sites our DFT code warned that a state with a gap or unpaired electrons might lie lower, which wasn't pursued. Band edges are the bulk crystal's in the same functional, placed in the cell by the potential at its atoms. For the lower density, only each region's lowest site, and any undistorted rival of a distorted one, were relaxed again by r²SCAN in a wider cell, with spin where they had it and values on 3×3. The meshes leave a change of under about 0.03 eV between the densities unresolved. A site has spin only where a moment is given. Nothing has spin–orbit coupling.", "check_against_measurements": "This method failed its check against measurements: r²SCAN missed 14 segregation and partition energies at silicides and germanides by 0.46 eV (root mean square), against 0.28 eV for guessing zero, though nearly all of those rest on one study each and about half weren't at equilibrium. Its shifts at the lowest site missed 22 measured changes in the effective barrier, mostly at unknown densities of dopant, by 0.26 eV, against 0.29 eV for guessing no change, and had the right sign for only 11 of the 15 that were 0.1 eV or more. No measurement tested the segregation energy from the semiconductor's interior, which site is lowest, the barriers themselves, or any value in HSE06 or at the lower density.", "numerical_checks": "In 24 cases at contacts, r²SCAN single points in VASP came within 0.08 eV of our DFT code's for one segregation energy each and any shift, and a finer k-mesh moved those by up to 0.04 eV. A longer search found no lower site for that energy but for a form of Se in Si that only a dense sheet can take. A slab thinner by a fifth moved four dopants' energies at one contact by up to 0.07 eV from the semiconductor's interior and 0.13 eV from the metal's.", "limits": "This is one ordered interface at 0 K, with one dopant atom in each cell. It has no steps, dislocations, vacancies, clusters or second phases, which can dominate a real sample, and nothing tests whether so much of the dopant would dissolve.", "interface": "Calculated figures here are r²SCAN's, unless another method is named. TiN (rock salt, space group Fm-3m, with a = 4.23 Å before straining) is laid with its (001) face on Si(001), and its [1 0 0] direction along the semiconductor's [3 1 0]. The semiconductor has r²SCAN's own lattice, and the contact is strained to fit it, by +1.7% both along that direction and across it. That leaves it under a mean tension of 7.1 GPa, which a relaxed film lacks. That stress lowers a dopant's energy inside the contact by about 0.22 eV for each 5 Å³ that it adds, and does the opposite for one that shrinks the crystal. This orientation was picked because it fits a small cell, and needn't be the one in which a real film grows. The Si ends in a plane of 5 Si, with 2 bonds between those atoms. The next plane has 8 Ti and 8 N, and the one over it 8 Ti and 8 N. The bonds from the semiconductor to the contact, up to 1.2 times the sum of the covalent radii, are 6 Si–Ti of 2.56 to 2.91 Å and 2 Si–N of 1.84 to 1.86 Å. The slab has 30 Å of the semiconductor under 15 Å of the contact. The contact's far face is held on the strained crystal's sites, and is bare. Hydrogen closes every bond of the semiconductor's far face. The learned potential PET-MAD searched over where the contact begins and how the two lie, and r²SCAN relaxed 2 of its lowest structures. The lowest of those was taken. Short anneals with that potential then found no lower arrangement of the same atoms, and in r²SCAN another is only 0.18 eV higher. The search may have missed a lower structure, and kept only abrupt ones, so any mixing or further reaction of the two crystals is left out. The structure wasn't compared with a measured one.", "definitions": "The segregation energy is that of the cell with Sn on the lowest site found at the interface, less that with it on the lowest found in one side's interior, both in place of Si. It is negative where the dopant prefers the interface, which reaches from about 4.0 Å under the boundary to 4.3 Å over it. The boundary is the height at which Si, below, meets TiN. The energies in sites count from that lowest site at the interface. Every cell is neutral and has one dopant, so in an interior too the dopants form a sheet. Its carriers can pass to the other side, 1 to 2 nm away, so that reference isn't a bulk crystal's at a set Fermi level. The shift is the doped cell's barrier for electrons less the clean cell's, from the electrostatic potential at the deep atoms of each side, so that it includes any band bending in the first 1 to 2 nm. The barrier for holes changes by as much the other way. A barrier lies between the Fermi level and a band edge of bulk Si, and is negative where the Fermi level is in that band. Sn was also tried as an interstitial, with DFT only where the potential put that near the lowest. Sites that replace different atoms are compared at the chemical potentials that the crystals Si and TiN set. It wasn't tried in place of Ti or N, where it may lie lower.", "warnings": ["HSE06 had a coarse k-mesh here, on which other contacts' shifts were up to about 0.1 eV off."], "dopant_density_in_1e14_per_cm2": 1.35, "segregation_energy_eV": {"from the interior of Si": {"r2SCAN": -0.48, "HSE06": -0.45}}, "electron_barrier_shift_eV": {"r2SCAN": -0.01, "HSE06": -0.01}, "lowest_site_at_the_interface": {"relaxed_in": "r2SCAN", "place": "the first atomic layer of Si", "sort": "in place of Si", "height_over_the_boundary_A": -1.2, "neighbours": "1 N at 2.40 Å, 2 Si at 2.57 to 2.63 Å and 2 Ti at 2.81 to 3.22 Å", "replaces_atom": 110}, "barriers_eV": {"r2SCAN": {"clean": {"for electrons": 0.54, "for holes": 0.24}, "doped": {"for electrons": 0.53, "for holes": 0.25}}, "HSE06": {"clean": {"for electrons": 0.68, "for holes": 0.47}, "doped": {"for electrons": 0.67, "for holes": 0.48}}}, "at_a_lower_density_in_r2SCAN": {"dopant_density_in_1e14_per_cm2": 0.67, "segregation_energy_eV": {"from the interior of Si": -0.44}, "electron_barrier_shift_eV": -0.01, "neighbours_at_the_interface": "1 N at 2.36 Å and 2 Si at 2.57 to 2.63 Å"}, "sites": [{"relaxed_in": "r2SCAN", "place": "the interior of Si", "sort": "in place of Si", "height_over_the_boundary_A": -16.0, "neighbours": "4 Si at 2.54 Å", "replaces_atom": 54, "counts_as_the_interface": false, "energy_eV": {"r2SCAN": 0.48, "HSE06": 0.45}}, {"relaxed_in": "r2SCAN", "place": "the seventh atomic layer of Si", "sort": "in place of Si", "height_over_the_boundary_A": -9.2, "neighbours": "4 Si at 2.54 Å", "replaces_atom": 69, "counts_as_the_interface": false, "energy_eV": {"r2SCAN": 0.46}}, {"relaxed_in": "r2SCAN", "place": "the third atomic layer of Si", "sort": "in place of Si", "height_over_the_boundary_A": -3.5, "neighbours": "4 Si at 2.57 to 2.58 Å", "replaces_atom": 123, "counts_as_the_interface": true, "energy_eV": {"r2SCAN": 0.11, "HSE06": 0.08}, "electron_barrier_shift_eV": {"r2SCAN": 0.01, "HSE06": 0.01}}, {"relaxed_in": "r2SCAN", "place": "the second atomic layer of Si", "sort": "in place of Si", "height_over_the_boundary_A": -2.2, "neighbours": "4 Si at 2.53 to 2.68 Å and 1 Ti at 3.49 Å", "replaces_atom": 114, "counts_as_the_interface": true, "energy_eV": {"r2SCAN": 0.08}, "electron_barrier_shift_eV": {"r2SCAN": 0.0}}, {"relaxed_in": "r2SCAN", "place": "the first atomic layer of Si", "sort": "in place of Si", "height_over_the_boundary_A": -1.3, "neighbours": "2 Si at 2.52 Å and 2 Ti at 2.90 to 2.91 Å", "replaces_atom": 120, "counts_as_the_interface": true, "energy_eV": {"r2SCAN": 0.04}, "electron_barrier_shift_eV": {"r2SCAN": -0.08}}, {"relaxed_in": "r2SCAN", "place": "the first atomic layer of Si", "sort": "in place of Si", "height_over_the_boundary_A": -1.2, "neighbours": "1 N at 2.34 Å and 2 Si at 2.59 to 2.63 Å", "replaces_atom": 105, "counts_as_the_interface": true, "energy_eV": {"r2SCAN": 0.03, "HSE06": 0.02}, "electron_barrier_shift_eV": {"r2SCAN": -0.08, "HSE06": -0.1}}, {"relaxed_in": "r2SCAN", "place": "the first atomic layer of Si", "sort": "in place of Si", "height_over_the_boundary_A": -1.2, "neighbours": "1 N at 2.40 Å, 2 Si at 2.57 to 2.63 Å and 2 Ti at 2.81 to 3.22 Å", "replaces_atom": 110, "counts_as_the_interface": true, "energy_eV": {"r2SCAN": 0.0, "HSE06": 0.0}, "electron_barrier_shift_eV": {"r2SCAN": -0.01, "HSE06": -0.01}}], "change_in_an_electrons_potential_energy": {"about": "In r²SCAN, with the dopant on that lowest site: the median over the other atoms in slices of 4 Å, against the deep atoms of Si.", "height_over_the_boundary_A": [-30, -26, -21, -18, -15, -11, -6, -3, 2, 6, 11, 15], "eV": [0.0, 0.0, 0.0, 0.0, 0.0, 0.0, 0.0, 0.01, 0.01, 0.01, 0.01, 0.01]}, "structures": {"about": "Cartesian positions in Å, both relaxed in r²SCAN. The doped one has the lowest site at the interface, and began from PET-MAD's relaxed structure. Atoms count from 1.", "cell": [[3.8496, 7.6993, 0.0], [-7.6993, 3.8496, 0.0], [0.0, 0.0, 61.0836]], "boundary_z": 38.74, "held_atoms": [1, 2, 9, 10, 17, 18, 25, 26, 33, 34, 41, 42, 43, 44, 45, 46, 47, 48, 49, 50, 180, 181, 182, 183, 190, 191, 192, 193, 200, 201, 202, 203, 210, 211, 212, 213, 220, 221, 222, 223, 230, 231, 232, 233, 240, 241, 242, 243, 250, 251, 252, 253], "clean": ["Si 1.914 4.133 7.873", "Si -3.861 3.785 9.159", "Si -3.861 5.714 10.517", "Si -1.936 1.902 11.876", "Si -1.936 3.827 13.236", "Si -3.861 11.524 14.596", "Si -0.011 1.899 15.957", "Si -1.936 9.599 17.317", "Si 1.914 7.982 7.873", "Si -3.861 7.634 9.159", "Si -3.861 9.564 10.517", "Si -1.936 5.752 11.876", "Si -1.936 7.677 13.236", "Si -0.011 3.824 14.596", "Si -0.011 5.749 15.957", "Si -5.786 5.750 17.317", "Si -1.936 4.133 7.873", "Si -3.861 11.484 9.159", "Si -0.011 1.864 10.517", "Si -1.936 9.601 11.876", "Si -5.786 3.827 13.236", "Si -0.011 7.674 14.596", "Si -0.011 9.599 15.957", "Si 1.914 5.750 17.317", "Si -1.936 7.982 7.873", "Si -0.011 3.785 9.159", "Si -0.011 5.714 10.518", "Si -5.786 5.752 11.876", "Si 1.914 3.827 13.236", "Si -3.861 3.824 14.596", "Si -3.861 5.749 15.957", "Si -1.936 1.900 17.317", "Si -5.786 4.133 7.873", "Si -0.011 7.634 9.159", "Si -0.011 9.563 10.517", "Si 1.914 5.752 11.876", "Si 1.914 7.677 13.236", "Si -3.861 7.674 14.596", "Si -3.861 9.599 15.957", "Si -1.936 5.750 17.317", "H 1.915 5.606 7.671", "H -5.786 7.416 6.500", "H -1.936 1.756 7.670", "H 1.914 7.415 6.500", "H -1.935 3.566 6.500", "H -1.937 5.606 7.671", "H -1.935 9.455 7.669", "H -1.936 7.415 6.500", "H -5.785 5.606 7.670", "H -5.785 3.566 6.500", "Si -5.786 3.825 18.677", "Si -0.011 7.674 20.039", "Si -0.011 9.599 21.399", "Si 1.915 5.751 22.760", "Si 1.915 7.676 24.121", "Si -3.861 7.675 25.482", "Si -3.862 9.599 26.844", "Si -1.931 5.741 28.196", "Si -1.934 7.659 29.558", "Si -0.016 3.816 30.934", "Si 1.914 3.825 18.678", "Si -3.861 3.825 20.038", "Si -3.861 5.749 21.398", "Si -1.936 1.901 22.760", "Si -1.936 3.825 24.122", "Si -3.859 11.525 25.483", "Si -0.005 1.902 26.842", "Si -1.939 9.595 28.207", "Si -5.783 3.824 29.566", "Si -0.009 7.675 30.918", "Si 1.913 7.675 18.677", "Si -3.861 7.674 20.038", "Si -3.861 9.600 21.397", "Si -1.937 5.749 22.760", "Si -1.938 7.676 24.118", "Si -0.008 3.824 25.478", "Si -0.011 5.751 26.834", "Si -5.781 5.755 28.209", "Si 1.908 3.840 29.565", "Si -3.853 3.817 30.923", "Si -1.936 3.825 18.677", "Si 3.838 7.675 20.037", "Si -0.012 1.901 21.398", "Si -1.937 9.600 22.758", "Si -5.787 3.825 24.118", "Si -0.014 7.677 25.477", "Si -0.017 9.600 26.839", "Si 1.908 5.758 28.200", "Si 1.912 7.689 29.554", "Si -3.861 7.680 30.913", "Si -1.936 7.675 18.678", "Si -0.011 3.826 20.038", "Si -0.011 5.750 21.400", "Si -5.786 5.750 22.758", "Si -5.783 7.674 24.118", "Si -3.864 3.826 25.480", "Si -3.860 5.749 26.842", "Si -1.937 1.904 28.191", "Si -1.932 3.818 29.560", "Si 3.833 7.691 30.916", "Si -0.006 5.750 32.273", "Si -5.789 5.695 33.697", "Si -5.741 7.621 35.017", "Si -3.733 3.901 36.482", "Si -2.963 5.871 37.786", "Si -0.008 9.591 32.292", "Si 1.953 5.672 33.599", "Si 1.962 7.546 34.968", "Si -3.819 7.685 36.459", "Si -4.519 9.461 37.886", "Si -3.897 5.752 32.265", "Si -1.945 1.863 33.666", "Si -1.974 3.901 34.882", "Si 3.793 7.596 36.510", "Si -0.721 1.951 37.392", "Si -3.832 9.616 32.261", "Si -1.969 5.829 33.581", "Si -1.963 7.769 34.954", "Si -0.063 3.838 36.191", "Si -0.361 5.757 37.490", "Si -0.013 1.894 32.314", "Si -1.927 9.694 33.662", "Si -5.761 3.837 35.187", "Si -0.009 7.681 36.215", "Si -3.103 1.850 37.394", "Ti -3.265 11.116 39.940", "N -3.273 6.156 39.576", "Ti -4.254 9.092 41.889", "N -4.216 4.264 41.935", "Ti -5.172 7.151 44.004", "N -1.339 10.040 44.079", "Ti -2.174 8.205 39.939", "N -2.282 3.321 39.925", "Ti -3.243 6.187 41.915", "N 0.590 9.084 41.991", "Ti -4.233 4.269 44.041", "N -0.373 7.150 44.073", "Ti 0.635 9.079 39.910", "N 0.604 4.201 39.901", "Ti -0.355 7.158 41.972", "N -0.377 2.329 41.990", "Ti -1.345 5.231 44.060", "N 2.508 8.107 44.085", "Ti 1.414 6.198 39.751", "N -6.136 5.215 39.842", "Ti 0.592 4.277 41.978", "N -3.269 11.005 41.937", "Ti -0.367 2.331 44.083", "N -4.231 9.076 44.028", "Ti -5.302 7.080 39.928", "N -1.349 10.057 39.869", "Ti -6.168 5.240 41.971", "N -2.304 8.118 41.919", "Ti -3.266 10.995 44.045", "N -3.260 6.191 44.039", "Ti -4.230 4.161 39.938", "N -0.396 7.240 39.908", "Ti -1.325 10.029 41.971", "N -1.330 5.224 41.949", "Ti -2.305 8.112 44.018", "N -2.299 3.304 44.088", "Ti -1.272 5.145 39.907", "N 2.490 8.087 39.914", "Ti -2.272 3.283 42.001", "N 1.547 6.181 41.914", "Ti 0.589 9.085 44.088", "N 0.589 4.263 44.076", "Ti -0.381 2.341 39.912", "N -4.165 9.104 39.673", "Ti 2.481 8.090 41.983", "N -5.184 7.148 41.913", "Ti 1.546 6.180 44.089", "N -6.149 5.225 44.077", "Ti -6.142 5.226 46.181", "N -2.302 8.113 46.146", "Ti -3.265 11.001 48.260", "N -3.265 6.190 48.271", "Ti -4.226 9.077 50.367", "N -4.226 4.264 50.373", "Ti -5.188 7.151 52.482", "N -1.338 10.038 52.482", "Ti -6.150 5.226 54.584", "N -2.300 8.113 54.584", "Ti -1.346 10.042 46.184", "N -1.339 5.227 46.161", "Ti -2.299 8.114 48.263", "N -2.303 3.304 48.284", "Ti -3.263 6.188 50.359", "N 0.586 9.075 50.373", "Ti -4.225 4.263 52.482", "N -0.376 7.151 52.482", "Ti -1.338 10.038 54.584", "N -1.338 5.226 54.584", "Ti -2.306 3.307 46.174", "N 1.550 6.188 46.165", "Ti 0.587 9.073 48.261", "N 0.589 4.264 48.280", "Ti -0.374 7.151 50.381", "N -0.375 2.339 50.373", "Ti -1.338 5.226 52.482", "N 2.512 8.113 52.482", "Ti -2.300 3.301 54.584", "N 1.549 6.188 54.584", "Ti 2.517 8.108 46.173", "N -5.186 7.152 46.142", "Ti 1.548 6.187 48.251", "N -6.147 5.226 48.279", "Ti 0.587 4.264 50.379", "N -3.262 11.000 50.373", "Ti -0.376 2.339 52.482", "N -4.225 9.076 52.482", "Ti 2.512 8.113 54.584", "N -5.188 7.151 54.584", "Ti -4.223 9.068 46.177", "N -4.225 4.265 46.152", "Ti -5.189 7.150 48.266", "N -1.340 10.038 48.279", "Ti -6.152 5.225 50.368", "N -2.301 8.113 50.373", "Ti -3.263 11.000 52.482", "N -3.263 6.188 52.482", "Ti -4.225 9.076 54.584", "N -4.225 4.264 54.584", "Ti -3.266 6.192 46.184", "N 0.586 9.075 46.175", "Ti -4.225 4.263 48.262", "N -0.379 7.150 48.282", "Ti -1.337 10.037 50.367", "N -1.339 5.226 50.372", "Ti -2.300 8.113 52.482", "N -2.300 3.301 52.482", "Ti -3.263 6.188 54.584", "N 0.587 9.076 54.584", "Ti -0.383 7.153 46.168", "N -0.375 2.338 46.175", "Ti -1.338 5.227 48.262", "N 2.513 8.112 48.284", "Ti -2.300 3.300 50.382", "N 1.549 6.188 50.369", "Ti 0.587 9.076 52.482", "N 0.587 4.263 52.482", "Ti -0.376 7.151 54.584", "N -0.376 2.339 54.584", "Ti 0.592 4.261 46.172", "N -3.265 10.998 46.151", "Ti -0.376 2.342 48.261", "N -4.224 9.073 48.274", "Ti 2.510 8.113 50.382", "N -5.187 7.150 50.374", "Ti 1.549 6.188 52.482", "N -6.150 5.226 52.482", "Ti 0.587 4.264 54.584", "N -3.263 11.000 54.584"], "doped": ["Si 1.914 4.133 7.672", "Si -3.861 3.785 8.958", "Si -3.860 5.714 10.318", "Si -1.936 1.904 11.677", "Si -1.935 3.829 13.038", "Si -3.860 11.527 14.399", "Si -0.010 1.903 15.761", "Si -1.935 9.604 17.122", "Si 1.914 7.982 7.672", "Si -3.861 7.634 8.958", "Si -3.860 9.564 10.318", "Si -1.935 5.754 11.678", "Si -1.935 7.679 13.038", "Si -0.010 3.828 14.400", "Si -0.010 5.753 15.761", "Si -5.784 5.755 17.122", "Si -1.936 4.133 7.672", "Si -3.861 11.484 8.958", "Si -0.011 1.865 10.318", "Si -1.935 9.603 11.677", "Si -5.785 3.829 13.038", "Si -0.010 7.678 14.399", "Si -0.010 9.603 15.761", "Si 1.915 5.755 17.122", "Si -1.936 7.982 7.672", "Si -0.011 3.785 8.958", "Si -0.011 5.714 10.318", "Si -5.785 5.754 11.678", "Si 1.914 3.829 13.038", "Si -3.860 3.828 14.399", "Si -3.860 5.753 15.761", "Si -1.935 1.905 17.122", "Si -5.786 4.133 7.672", "Si -0.011 7.634 8.958", "Si -0.011 9.564 10.317", "Si 1.914 5.754 11.678", "Si 1.915 7.679 13.038", "Si -3.860 7.677 14.399", "Si -3.860 9.603 15.761", "Si -1.935 5.755 17.122", "H 1.915 5.606 7.470", "H -5.786 7.416 6.299", "H -1.936 1.756 7.469", "H 1.914 7.415 6.299", "H -1.935 3.566 6.299", "H -1.937 5.606 7.470", "H -1.935 9.455 7.468", "H -1.936 7.415 6.299", "H -5.785 5.606 7.469", "H -5.785 3.566 6.299", "Si -5.784 3.830 18.483", "Si -0.009 7.681 19.845", "Si -0.009 9.606 21.206", "Si 1.917 5.759 22.569", "Si 1.917 7.685 23.931", "Si -3.858 7.685 25.293", "Si -3.859 9.610 26.657", "Si -1.928 5.754 28.010", "Si -1.926 7.674 29.372", "Si -0.008 3.824 30.745", "Si 1.915 3.831 18.483", "Si -3.859 3.831 19.845", "Si -3.859 5.756 21.206", "Si -1.933 1.909 22.568", "Si -1.934 3.834 23.929", "Si -3.856 11.534 25.294", "Si -0.004 1.913 26.653", "Si -1.933 9.609 28.019", "Si -5.785 3.840 29.378", "Si -0.005 7.686 30.741", "Si 1.915 7.680 18.483", "Si -3.859 7.681 19.845", "Si -3.859 9.607 21.205", "Si -1.934 5.759 22.568", "Si -1.935 7.685 23.928", "Si -0.007 3.835 25.287", "Si -0.009 5.761 26.645", "Si -5.779 5.767 28.018", "Si 1.915 3.849 29.377", "Si -3.854 3.841 30.732", "Si -1.934 3.831 18.483", "Si 3.840 7.682 19.844", "Si -0.009 1.908 21.206", "Si -1.935 9.609 22.566", "Si -5.784 3.834 23.928", "Si -0.011 7.687 25.288", "Si -0.012 9.612 26.651", "Si 1.909 5.768 28.012", "Si 1.912 7.696 29.370", "Si -3.851 7.702 30.725", "Si -1.934 7.680 18.484", "Si -0.009 3.832 19.845", "Si -0.009 5.757 21.207", "Si -5.783 5.758 22.567", "Si -5.781 7.683 23.928", "Si -3.860 3.836 25.289", "Si -3.857 5.759 26.653", "Si -1.934 1.914 28.006", "Si -1.929 3.831 29.374", "Si 3.832 7.696 30.733", "Si 0.008 5.751 32.093", "Si -5.779 5.714 33.479", "Si -5.756 7.610 34.838", "Si -3.723 3.889 36.359", "Si -2.974 5.843 37.691", "Si -0.019 9.617 32.099", "Si 1.957 5.689 33.437", "Si 1.934 7.602 34.767", "Si -3.780 7.553 36.216", "Sn -4.728 9.559 37.520", "Si -3.875 5.778 32.075", "Si -1.964 1.906 33.470", "Si -1.976 3.917 34.737", "Si 3.822 7.819 36.202", "Si -0.711 2.030 37.320", "Si -3.830 9.627 32.091", "Si -1.948 5.829 33.404", "Si -1.915 7.759 34.780", "Si -0.070 3.878 36.058", "Si -0.407 5.770 37.394", "Si -0.020 1.901 32.124", "Si -1.924 9.699 33.494", "Si -5.709 3.876 34.979", "Si 0.006 7.694 36.108", "Si -3.110 1.854 37.334", "Ti -3.273 11.056 39.965", "N -3.286 6.146 39.483", "Ti -4.260 9.072 41.923", "N -4.218 4.260 41.923", "Ti -5.179 7.148 44.011", "N -1.339 10.037 44.077", "Ti -2.222 8.203 39.942", "N -2.281 3.321 39.904", "Ti -3.240 6.169 41.923", "N 0.588 9.081 41.974", "Ti -4.231 4.267 44.032", "N -0.375 7.149 44.068", "Ti 0.615 9.066 39.881", "N 0.609 4.203 39.894", "Ti -0.370 7.144 41.962", "N -0.378 2.326 41.975", "Ti -1.340 5.227 44.057", "N 2.508 8.107 44.084", "Ti 1.454 6.216 39.831", "N -6.142 5.201 39.839", "Ti 0.570 4.255 41.969", "N -3.272 10.998 41.944", "Ti -0.371 2.326 44.076", "N -4.229 9.072 44.046", "Ti -5.280 7.125 39.934", "N -1.361 10.049 39.866", "Ti -6.160 5.244 41.968", "N -2.303 8.112 41.924", "Ti -3.265 10.992 44.051", "N -3.260 6.186 44.037", "Ti -4.259 4.171 39.925", "N -0.395 7.228 39.898", "Ti -1.311 10.026 41.970", "N -1.333 5.221 41.926", "Ti -2.302 8.106 44.022", "N -2.299 3.301 44.075", "Ti -1.246 5.154 39.855", "N 2.494 8.090 39.901", "Ti -2.271 3.294 41.971", "N 1.544 6.183 41.927", "Ti 0.586 9.084 44.081", "N 0.587 4.260 44.075", "Ti -0.368 2.301 39.880", "N -4.166 9.064 39.803", "Ti 2.478 8.114 41.984", "N -5.186 7.143 41.919", "Ti 1.544 6.185 44.077", "N -6.151 5.221 44.074", "Ti -6.144 5.224 46.177", "N -2.301 8.110 46.146", "Ti -3.265 10.998 48.259", "N -3.264 6.188 48.269", "Ti -4.226 9.077 50.368", "N -4.226 4.263 50.373", "Ti -5.188 7.151 52.482", "N -1.338 10.038 52.482", "Ti -6.150 5.226 54.584", "N -2.300 8.113 54.584", "Ti -1.344 10.039 46.182", "N -1.339 5.225 46.157", "Ti -2.300 8.113 48.262", "N -2.303 3.302 48.282", "Ti -3.263 6.187 50.357", "N 0.586 9.075 50.372", "Ti -4.225 4.263 52.482", "N -0.376 7.151 52.482", "Ti -1.338 10.038 54.584", "N -1.338 5.226 54.584", "Ti -2.304 3.306 46.171", "N 1.549 6.186 46.162", "Ti 0.586 9.071 48.257", "N 0.588 4.262 48.278", "Ti -0.375 7.150 50.378", "N -0.375 2.338 50.372", "Ti -1.338 5.226 52.482", "N 2.512 8.113 52.482", "Ti -2.300 3.301 54.584", "N 1.549 6.188 54.584", "Ti 2.515 8.109 46.172", "N -5.186 7.149 46.145", "Ti 1.549 6.184 48.253", "N -6.147 5.225 48.277", "Ti 0.586 4.263 50.376", "N -3.263 11.000 50.372", "Ti -0.376 2.339 52.482", "N -4.225 9.076 52.482", "Ti 2.512 8.113 54.584", "N -5.188 7.151 54.584", "Ti -4.224 9.067 46.175", "N -4.225 4.263 46.148", "Ti -5.188 7.149 48.265", "N -1.340 10.036 48.278", "Ti -6.152 5.225 50.368", "N -2.301 8.112 50.373", "Ti -3.263 11.000 52.482", "N -3.263 6.188 52.482", "Ti -4.225 9.076 54.584", "N -4.225 4.264 54.584", "Ti -3.267 6.189 46.182", "N 0.586 9.073 46.170", "Ti -4.225 4.262 48.261", "N -0.379 7.149 48.280", "Ti -1.336 10.037 50.367", "N -1.339 5.225 50.371", "Ti -2.300 8.113 52.482", "N -2.300 3.301 52.482", "Ti -3.263 6.188 54.584", "N 0.587 9.076 54.584", "Ti -0.381 7.148 46.167", "N -0.376 2.336 46.170", "Ti -1.338 5.226 48.259", "N 2.513 8.111 48.282", "Ti -2.300 3.300 50.380", "N 1.549 6.187 50.370", "Ti 0.587 9.076 52.482", "N 0.587 4.263 52.482", "Ti -0.376 7.151 54.584", "N -0.376 2.339 54.584", "Ti 0.591 4.259 46.172", "N -3.265 10.996 46.152", "Ti -0.375 2.341 48.260", "N -4.224 9.071 48.275", "Ti 2.510 8.113 50.380", "N -5.188 7.150 50.374", "Ti 1.549 6.188 52.482", "N -6.150 5.226 52.482", "Ti 0.587 4.264 54.584", "N -3.263 11.000 54.584"]}, "run_times": ["r²SCAN relaxation in our DFT code, 17 runs (253 atoms): 677 to 1,093 s each on 16 vCPUs (AMD EPYC).", "search of the dopant's sites with the learned potential PET-MAD (253 atoms): 865 s on 16 vCPUs (AMD EPYC).", "r²SCAN single point in our DFT code, 14 runs (253 to 506 atoms): 403 to 1,162 s each on 32 vCPUs (AMD EPYC).", "HSE06 single point in our DFT code, 10 runs (253 atoms): 288 to 367 s each on 32 vCPUs (AMD EPYC).", "r²SCAN single point in our DFT code, 10 runs (253 atoms): 144 to 211 s each on 16 vCPUs (AMD EPYC).", "r²SCAN relaxation in our DFT code, 3 runs (506 atoms): 919 to 1,074 s each on 32 vCPUs (AMD EPYC).", "r²SCAN band edges of a bulk crystal in our DFT code, 2 runs (2 atoms): 5 s each on 16 vCPUs (AMD EPYC).", "HSE06 band edges of a bulk crystal in our DFT code (2 atoms): 7 s on 16 vCPUs (AMD EPYC)."]}